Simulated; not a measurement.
{"step": "Ru(Cp)* + H* → Ru* + CpH*", "abbreviations": {"CpH": "cyclopentadiene, C5H6", "Cp": "cyclopentadienyl, C5H5"}, "face": "Ru(0001)", "about": "Part of a network of reactions for the thermal atomic layer deposition of Ru on itself. The slab was cut from the crystal at rev-vdW-DF2's lattice (a = 2.711, c = 4.276 Å), and is 6.4 Å thick, with its lowest 50% of atoms held. In rev-vdW-DF2's tests of this slab with Cl, CO and an adatom, a finer k-mesh than the energies' moved an energy of adsorption by up to 0.01 eV (0.5%), a wider cell (where the site was the same) by 0.01 eV (0.6%), and more held layers by 0.07 eV (3.3%), where the percentages are of those energies' mean size.", "method": "Plane-wave PAW DFT in our DFT code. rev-vdW-DF2 made the structures and vibrations, from starts that learned potentials proposed, and r²SCAN+rVV10, optB88-vdW and RPBE are single points on those structures. optB88-vdW is close kin to rev-vdW-DF2, so their agreement shows little, and RPBE has no dispersion, so it binds large fragments too weakly. A star marks what is adsorbed. Each fragment is alone in its cell on a clean face, where a film that grows is crowded and rough. Energies are electronic, with no zero-point energy unless they say so. The slab is Ru64, with its lowest 32 atoms held, in a cell of 1.02 nm² by 25 Å, with a dipole correction. Its k-mesh is 2×2 shifted for structures and 3×3 shifted for energies, which are extrapolated from a Gaussian smearing of 0.2 eV. Each energy had a search for lower electronic states. rev-vdW-DF2's also tested for a magnet, and the other methods have spin only where it found one. Wavenumbers are with the slab held still, so by the reduced mass the stretch of a bond to one of its atoms is too low, by up to about half where that atom is much the lighter. Reactants and products are each at their lowest found, and apart, from runs that aren't among those timed here. Atoms count as bonded within 1.22 times the sum of their covalent radii plus 0.1 Å, and hollows of different stacking aren't told apart.", "search": "The learned potential PET-MAD began 64 scans, and refined the lowest. Another learned potential climbed from 32 copies of the lowest tops. DFT tried 2 of the lowest paths, and a lower one may exist. Moves between sites and conformers are taken to be faster than the step. One calculator jumped between all these structures, which is the likely cause of any warning on its trajectory's energy.", "known_errors": ["Against 15 barriers of small molecules on Ru, Rh, Ir and NiAl, derived from measurements (three are those of functionals that match molecular beams, one of them RPBE), the mean absolute error was 0.41 eV (46% of the mean size) in rev-vdW-DF2, 0.50 (55%) in r²SCAN+rVV10, 0.35 (39%) in optB88-vdW and 0.16 (18%) in RPBE. On average rev-vdW-DF2 put the 7 from the gas 0.56 eV (77%) too low, the 5 splittings on the surface 0.29 eV (31%) too low and the 3 recombinations 0.28 eV (22%) too high. In rev-vdW-DF2, 29 differences between them of over 0.2 eV (0.87 on average) were 58% off, and 86% had the right sign. So rev-vdW-DF2 missed our pass mark (0.2 eV and 25%, with differences under 50% off and 85% right in sign). RPBE met it. Trends between faces are barely tested. No measured case had a halogen, a precursor or a large ligand, or was on Mo or a silicide.", "In all 26 whole reactions that were checked against tabulated enthalpies (of metal halides, carbonyls and RuO₄), all four methods put the way from the gaseous precursor to the film too far uphill, by a mean 1.6 to 1.9 eV a molecule (47% to 57% of the mean size). Their spread doesn't show this error, and how it's shared among the steps is unknown.", "A random 162 steps were searched again on PET-MAD alone, about three times as hard and from another seed. In rev-vdW-DF2 its top was over 0.1 eV lower (about 14% of a typical barrier) in 24, and that much higher in 11. Only 10 of the lower ones were converged saddles that lead to the products, and those were at most 0.5 eV lower.", "As a test of the program alone, VASP made r²SCAN+rVV10 single points on the same structures for 1099 steps of smaller fragments without spin. Its barriers differed from our DFT code's by a mean 0.004 eV (0.6% of their mean size), and by at most 0.03."], "outcome": "The top is a saddle that was converged on DFT's forces, with a negative curvature along its mode. DFT relaxations from its two sides gave the structures before and after it. Those could stop at 0.05 eV/Å, so either may be a shelf and no true minimum. It's the highest point of a path of several stages, not all of which DFT followed.", "top_above_the_reactants_eV": {"rev-vdW-DF2": 1.61, "r²SCAN+rVV10": 1.7, "optB88-vdW": 1.67, "RPBE": 2.26, "range": "0.65 eV, 36% of their mean size (0.09 eV without RPBE)"}, "reaction_energy_eV": {"rev-vdW-DF2": 0.64, "r²SCAN+rVV10": 0.68, "optB88-vdW": 0.69, "RPBE": 1.18, "range": "0.54 eV, 68% of their mean size (0.05 eV without RPBE)", "signs": "agree"}, "rates": {"about": "By transition-state theory, at kT/h over the highest in free energy of the top and the two sides, with no tunnelling, diffusion or count of equivalent paths. Where two fragments meet, a constant is per site, and is to be multiplied by both coverages. The adsorbate's atoms vibrate harmonically on a rigid slab, with imaginary modes and those under 50 cm⁻¹ raised to that, which understates the entropy of what is loosely bound.", "°C": [200, 300, 400], "forward": {"rev-vdW-DF2_zero_point_change_to_the_top_eV": 0.02, "rev-vdW-DF2_prefactor_over_the_top_at_300_°C_per_s": "2.1e+11", "log10_rate_constant_per_s": {"rev-vdW-DF2": [-6.1, -3.0, -0.9], "r²SCAN+rVV10": [-7.0, -3.8, -1.6], "optB88-vdW": [-6.7, -3.6, -1.4], "RPBE": [-13.0, -8.7, -5.8], "range": [6.9, 5.7, 4.9], "range_without_RPBE": [0.9, 0.8, 0.7]}}, "backward": {"rev-vdW-DF2_zero_point_change_to_the_top_eV": -0.05, "rev-vdW-DF2_prefactor_over_the_top_at_300_°C_per_s": "3.5e+12", "log10_rate_constant_per_s": {"rev-vdW-DF2": [2.6, 4.3, 5.6], "r²SCAN+rVV10": [2.1, 4.0, 5.3], "optB88-vdW": [2.5, 4.3, 5.6], "RPBE": [1.5, 3.4, 4.8], "range": [1.1, 0.9, 0.8], "range_without_RPBE": [0.5, 0.3, 0.3]}}}, "in_rev-vdW-DF2": {"apart": {"Ru(Cp)*": "Ru to 3 Ru", "H*": "H to 3 Ru", "Ru*": "Ru to 3 Ru", "CpH*": "C to 1 Ru (×4); H to 1 Ru"}, "along_the_path": {"before": {"eV_against_the_top_on_the_structures_mesh": -0.44, "parting_Ru1–C6_Å": 2.48, "forming_C6–H12_Å": 1.14, "bonded": "Ru to 3 Ru; C to 1 Ru (×4)"}, "top": {"eV_against_the_top_on_the_structures_mesh": 0.0, "parting_Ru1–C6_Å": 2.81, "forming_C6–H12_Å": 1.12, "bonded": "Ru to 3 Ru; C to 1 Ru (×3)"}, "after": {"eV_against_the_top_on_the_structures_mesh": -0.53, "parting_Ru1–C6_Å": 3.31, "forming_C6–H12_Å": 1.11, "bonded": "Ru to 3 Ru; C to 1 Ru (×3); C to 2 Ru"}}, "at_the_top": {"bonds_to_the_slab_Å": {"Ru1–Ru(s)": [2.32, 2.38, 2.41], "C2–Ru(s)": [2.3], "C4–Ru(s)": [2.2], "C10–Ru(s)": [2.13]}, "own_bonds_Å": {"C2–C4": 1.45, "C4–C6": 1.51, "C6–C8": 1.53, "C2–C10": 1.46, "C8–C10": 1.46, "Ru1–H12": 1.98}, "bader_charge_e": -0.38, "bader_charges_e": {"Ru1": -0.01, "C2": -0.18, "C4": -0.12, "C6": 0.05, "C8": -0.14, "C10": -0.14}, "work_function_eV": {"clean": 5.3, "with_it": 4.15}, "d_band_centre_of_the_bonded_atoms_when_clean_eV": -1.46, "largest_move_of_a_slab_atom_Å": 0.2, "wavenumbers_cm-1": "102i 93 97 119 128 193 212 262 333 448 582 676 713 723 759 844 854 893 907 920 952 990 1004 1049 1169 1190 1254 1286 1297 1434 2684 2724 2810 3054 3060 3082", "structure_Å": "Ru1 0.00 0.00 1.69; C2 -3.16 3.39 1.96; H3 -4.14 3.93 2.13; C4 -3.02 1.98 2.24; H5 -3.87 1.42 2.64; C6 -1.68 1.87 2.94; H7 -1.81 2.09 4.03; C8 -0.88 3.03 2.35; H9 0.08 3.30 2.79; C10 -1.88 4.07 2.14; H11 -1.79 5.09 2.53; H12 -1.28 0.82 2.96; Ru(s) -1.57 -0.73 0.07; Ru(s) 1.42 -0.76 0.02; Ru(s) -0.09 1.84 0.14; Ru(s) -4.20 4.08 0.02; Ru(s) -2.89 1.69 0.06; Ru(s) -1.44 4.03 0.06"}}, "run_times": ["a search for a fragment's poses with the learned potential PET-MAD (75 atoms): 239 s on 16 vCPUs (AMD EPYC).", "a search for a step's saddles with the learned potential PET-MAD, 2 runs (76 atoms): 2,672 to 2,969 s each on 16 vCPUs (AMD EPYC).", "rev-vdW-DF2 search for a saddle and its ends in our DFT code, with the learned potential PET-MAD choosing the steps (76 atoms): 720 s on 16 vCPUs (AMD EPYC).", "rev-vdW-DF2 relaxation of a slab in our DFT code (64 atoms): 29 s on 16 vCPUs (AMD EPYC).", "rev-vdW-DF2 single point on a slab in our DFT code, with a search for lower electronic states, 3 runs (64 to 76 atoms): 18 to 319 s each on 16 vCPUs (AMD EPYC).", "r²SCAN+rVV10 single point on a slab in our DFT code, with a search for lower electronic states, 2 runs (64 to 76 atoms): 115 to 161 s each on 16 vCPUs (AMD EPYC).", "optB88-vdW single point on a slab in our DFT code, with a search for lower electronic states, 2 runs (64 to 76 atoms): 35 to 44 s each on 16 vCPUs (AMD EPYC).", "RPBE single point on a slab in our DFT code, with a search for lower electronic states, 2 runs (64 to 76 atoms): 31 to 40 s each on 16 vCPUs (AMD EPYC).", "searches for saddles and their ends with a learned potential, and not DFT (76 atoms): 17 s on one shared H100.", "rev-vdW-DF2 force constants of an adsorbate by finite differences in our DFT code, 2 runs (76 atoms): 445 to 531 s each on 16 vCPUs (AMD EPYC)."]}